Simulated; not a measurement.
{"formula": "AgGaO2", "space_group": "P6_3/mmc", "property": "phonon spectrum", "method": {"name": "harmonic phonons by finite displacements in r²SCAN", "program": "The DFT code for the forces and phonopy 4.13 for the interpolation, with our own scripts for the force constants and sums", "known_error": "In our tests of r²SCAN on insulators without moments, the highest optical frequency at Γ, without any longitudinal shift, was typically 1.3% from the measured one (91 crystals) and the entropy at 298 K 1.2% (62), with nine in ten within about 6 and 4%, but one soft polar mode was 30% too low."}, "notes": ["The force constants are from frozen waves at 8 distinct wavevectors, on a superlattice that is at least 10 Å across.", "The LO–TO splitting is from Born charges and ε∞ found by perturbation theory with r²SCAN.", "The sums over the modes are given whether or not the crystal survives to each temperature, and leave out anharmonicity and thermal expansion.", "An instability between the calculated wavevectors could be missed, as could a weak one to a uniform strain.", "The Debye temperature is that of a Debye spectrum with the same mean frequency, and can lie far from the usual one, which rests on the sound waves.", "The dispersion's lines are in the reciprocal axes of the conventional cell, and run from Γ up to the wave that doubles the primitive cell. A point with * is interpolated, which is least sure for the lowest branches, and can make a real mode imaginary. At ζ = 0 the longitudinal modes have their shift for that direction.", "The remaining notes are on the crystal's structure and ground state.", "r²SCAN puts Cu's and Ag's filled d levels too high, so such a compound's gap is typically 0.8 to 1.5 eV too narrow, and can close."], "values": {"has_imaginary_modes": false, "highest_frequency_cm-1": 700, "optical_frequencies_at_gamma_cm-1": [33, 33, 57, 57, 81, 81, 189, 207, 292, 355, 355, 360, 360, 365, 365, 372, 372, 548, 661, 670, 700], "frequencies_at_zone_boundary_cm-1": {"A": [19, 19, 19, 19, 71, 71, 71, 71, 104, 104, 267, 267, 357, 357, 357, 357, 369, 369, 369, 369, 664, 664, 695, 695], "M": [82, 84, 124, 129, 135, 160, 167, 181, 185, 186, 333, 345, 349, 350, 447, 448, 455, 468, 469, 478, 591, 600, 603, 628], "L": [83, 83, 125, 125, 148, 148, 176, 176, 185, 185, 342, 342, 346, 346, 451, 451, 453, 453, 480, 480, 590, 590, 620, 620]}, "dispersion_cm-1": {"(ζ, 0, 0)": {"ζ = 0": [0, 0, 0, 33, 33, 57, 57, 81, 82, 189, 207, 292, 355, 355, 360, 360, 365, 372, 372, 515, 548, 661, 670, 700], "ζ = 1/8*": [23, 47, 62, 69, 73, 82, 102, 119, 136, 188, 201, 281, 344, 357, 376, 386, 387, 395, 428, 520, 549, 610, 661, 689], "ζ = 1/4*": [66, 67, 72, 98, 101, 137, 145, 162, 189, 236, 236, 257, 341, 355, 409, 415, 418, 426, 485, 511, 565, 569, 640, 668], "ζ = 3/8*": [78, 81, 109, 117, 121, 162, 173, 176, 176, 208, 313, 318, 336, 352, 427, 440, 448, 448, 488, 490, 578, 590, 618, 644], "ζ = 1/2": [82, 84, 124, 129, 135, 160, 167, 181, 185, 186, 333, 345, 349, 350, 447, 448, 455, 468, 469, 478, 591, 600, 603, 628]}, "(ζ, ζ, 0)": {"ζ = 0": [0, 0, 0, 33, 33, 57, 57, 81, 82, 189, 207, 292, 355, 355, 360, 360, 365, 372, 372, 515, 548, 661, 670, 700], "ζ = 1/6": [76, 78, 79, 102, 106, 161, 163, 165, 195, 241, 252, 259, 367, 380, 394, 408, 412, 429, 509, 527, 558, 567, 633, 661], "ζ = 1/4*": [94, 96, 115, 119, 123, 156, 165, 183, 236, 239, 305, 309, 394, 397, 419, 424, 430, 445, 524, 525, 568, 588, 604, 631], "ζ = 1/3": [107, 112, 112, 113, 152, 152, 155, 159, 287, 287, 291, 291, 416, 416, 429, 429, 432, 447, 529, 536, 578, 578, 606, 606], "ζ = 1/2": [82, 84, 124, 129, 135, 160, 167, 181, 185, 186, 333, 345, 349, 350, 447, 448, 455, 468, 469, 478, 591, 600, 603, 628]}, "(0, 0, ζ)": {"ζ = 0": [0, 0, 0, 33, 33, 57, 57, 81, 81, 189, 207, 292, 355, 355, 360, 360, 365, 365, 372, 372, 661, 670, 687, 700], "ζ = 1/8*": [5, 5, 26, 31, 31, 58, 58, 80, 80, 174, 220, 290, 355, 355, 360, 360, 365, 365, 371, 371, 661, 670, 688, 699], "ζ = 1/4*": [9, 9, 28, 28, 53, 62, 62, 78, 78, 152, 237, 285, 356, 356, 359, 359, 367, 367, 371, 371, 662, 668, 690, 698], "ζ = 3/8*": [14, 14, 23, 23, 67, 67, 75, 75, 78, 129, 253, 277, 356, 356, 358, 358, 368, 368, 370, 370, 663, 666, 692, 697], "ζ = 1/2": [19, 19, 19, 19, 71, 71, 71, 71, 104, 104, 267, 267, 357, 357, 357, 357, 369, 369, 369, 369, 664, 664, 695, 695]}}, "density_of_states": {"bin_width_cm-1": 40, "percent_of_modes": [0, 5, 13, 9, 8, 5, 3, 3, 6, 6, 11, 5, 6, 2, 8, 5, 3, 0]}, "mean_frequency_cm-1": 325, "mean_frequency_by_element_cm-1": {"Ag": 126, "Ga": 234, "O": 470}, "debye_temperature_of_the_mean_frequency_K": 623, "widest_gap_cm-1": 12, "branch_groups": [{"branches": 20, "range_cm-1": [0, 536], "kinetic_energy_percent": {"O": 41, "Ag": 30, "Ga": 30}}, {"branches": 4, "range_cm-1": [548, 700], "kinetic_energy_percent": {"O": 96}}], "zero_point_energy_meV_per_atom": 60.4, "vibrational_free_energy_meV_per_atom": {"50 K": 60, "100 K": 58, "200 K": 47, "298 K": 28, "600 K": -67, "1000 K": -248}, "vibrational_entropy_J_per_K_mol_atoms": {"50 K": 1.9, "100 K": 6.2, "200 K": 14.8, "298 K": 22.0, "600 K": 37.3, "1000 K": 49.5}, "isochoric_heat_capacity_J_per_K_mol_atoms": {"50 K": 4.0, "100 K": 8.9, "200 K": 16.0, "298 K": 19.8, "600 K": 23.4, "1000 K": 24.4}, "isochoric_specific_heat_at_298_K_J_per_g_K": 0.377, "mean_on_site_force_constant_N_per_m": {"Ag": 142, "Ga": 269, "O": 222}, "rms_displacement_along_one_axis_at_298_K_Å": {"Ag": 0.088, "Ga": 0.066, "O": 0.072}, "rms_displacement_along_one_axis_at_0_K_Å": {"Ag": 0.039, "Ga": 0.036, "O": 0.051}, "rms_displacement_by_axis_at_298_K_Å": {"Ag": {"c": 0.068, "perpendicular to c": 0.096}, "Ga": {"c": 0.075, "perpendicular to c": 0.062}, "O": {"c": 0.071, "perpendicular to c": 0.073}}}, "measured": ["Measured on AgGaO2 (3-layer polytype, R-3m): highest zone-centre phonon 674 cm⁻¹ (powder, Raman)."], "structure": {"cell": {"a": 2.984, "c": 12.418}, "sites": [["Ag", "2c", "1/3", "2/3", 0.25], ["Ga", "2a", 0, 0, 0], ["O", "4f", "1/3", "2/3", 0.0808]], "relaxed_in": "r²SCAN", "starting_structure": "a calculated one from the Open Quantum Materials Database"}, "ground_state": {"method": "r²SCAN", "program": "dft", "energy_above_hull_meV_per_atom": 0, "magnetic_order": "none"}, "notes_on_the_results": {"notes": ["The optical frequencies at Γ are without the shift of the longitudinal modes, which takes none above the highest.", "The zone's boundary is listed only where a wave doubles the cell. The softest mode there has 42% of its kinetic energy on Ga, 40% on Ag and 19% on O, and moves the atoms mostly perpendicular to c."]}, "run_times": {"this_property": ["r²SCAN single point (8 atoms, 432 k-points): 12 s on 4 vCPUs (AMD EPYC).", "r²SCAN single point, 30 runs: from 10 s (8 atoms, 432 k-points) to 83 s (48 atoms, 72 k-points) on 16 vCPUs (AMD EPYC), summing to 18 min.", "r²SCAN DFPT permittivity and Born charges with their ground state (8 atoms, 243 k-points, further k-points of its own for the field's response): 27 s on 4 vCPUs (AMD EPYC).", "phonopy, phonon spectrum and thermal properties from given force constants (8 atoms): 2 s on 4 vCPUs (AMD EPYC).", "phonopy, phonon density of states from given force constants (8 atoms): 2 s on 4 vCPUs (AMD EPYC).", "phonopy, phonon dispersion from given force constants (8 atoms): 2 s on 4 vCPUs (AMD EPYC).", "Together these used 4.9 vCPU-hours."]}}